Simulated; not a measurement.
{"formula": "BaScSe2F", "space_group": "P4/mmm", "property": "electric field gradients and quadrupole couplings", "method": {"name": "r²SCAN", "program": "dft", "known_error": "In our tests on 74 crystals, 83 quadrupole couplings of various elements lay typically 10% from the measured ones, and within 25% four times in five, though small ones can be far off."}, "notes": ["The gradients are for atoms at rest. Vzz is the tensor's principal value of largest size. A coupling is the size of eQVzz/h, for the isotope's tabulated quadrupole moment Q (Stone, IAEA, INDC(NDS)-0833, 2021).", "The remaining notes are on the crystal's structure and ground state.", "The gap in r²SCAN is typically 20 to 30% too narrow, by our tests."], "caution": "Some of these results are doubtful; see the notes after them.", "structure": {"cell": {"a": 5.359, "c": 4.164}, "sites": [["Ba", "1a", 0, 0, 0], ["Sc", "1d", 0.5, 0.5, 0.5], ["Se", "2e", 0, 0.5, 0.5], ["F", "1c", 0.5, 0.5, 0]], "relaxed_in": "r²SCAN", "starting_structure": "a calculated one from the Alexandria database"}, "values": {"sites": {"Ba": {"Vzz_1e21_V_per_m2": 0.94, "asymmetry": 0.0, "isotope": "137Ba", "quadrupole_coupling_size_MHz": 5.35, "highest_NQR_line_MHz": 2.68}, "Sc": {"Vzz_1e21_V_per_m2": -1.88, "asymmetry": 0.0, "Vzz_axis": "along c (towards a neighbouring F)", "isotope": "45Sc", "quadrupole_coupling_size_MHz": 10.0, "highest_NQR_line_MHz": 2.15}, "Se": {"Vzz_1e21_V_per_m2": 5.33, "asymmetry": 0.85}, "F": {"Vzz_1e21_V_per_m2": 5.91, "asymmetry": 0.0}}}, "ground_state": {"method": "r²SCAN", "program": "dft", "energy_above_hull_meV_per_atom": 4, "magnetic_order": "none"}, "notes_on_the_results": {"notes": ["Where the asymmetry is near 1, Vzz's sign and axis say little."]}, "run_times": {"this_property": ["r²SCAN single point with electric field gradients (5 atoms, 300 k-points): 7 s on 4 vCPUs (AMD EPYC)."]}}